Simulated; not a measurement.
{"material": "Cu₃Au(111) on BaO-ended BaSnO₃(001) (cubic perovskite structure)", "family": "metal films on oxides and halides", "design": {"metal": "Cu3Au(111)", "substrate": "BaSnO3(001):BaO"}, "interface": "Cu₃Au(111) on BaO-ended BaSnO₃(001) (cubic perovskite structure)", "metal_structure": "L1₂", "model": "A clean film on a clean face, at 0 K. It is strained to a common cell with at least six of its atoms to a layer, and never to a smaller one or a multiple of that, even where the two lattices match, so it usually meets the face at many different sites. The work of adhesion is the work to part them, or twice the metal's surface energy if that is less. The contact angle follows from it by the Young–Dupré equation.", "method": "r²SCAN+rVV10 with PAW at 450 eV, in the DFT code. The learned potential PET-MAD searched for the face's reconstruction and the film's placing, and DFT relaxed the lowest that it found, with the ceramic's lower half held and the film's outer layers rigid. There is no dipole correction. Each material's crystal and surface energy, and an insulator's band edges, were calculated once beforehand, and aren't among this design's timed runs.", "check_against_measurements": {"summary": "The work of adhesion was compared with published wetting, mostly read at second hand (Harding 1970, Ogino 1973, Li 1992, Gladkikh 2015, and others). Nearly all is of liquid drops, whose works were divided by 0.78, the median ratio of the liquids' measured tensions to the calculated surface energies. On 46 pairs, changes were 0.73 J/m² off, against 0.84 for predicting none, but changes of substrate alone were no better than predicting none, and Fe, Co and Ni on silica came out about 1 J/m² too low. So the least change is supported only for a change of metal. A single contact angle, fitted to all pairs, does better, at 0.60. Pairs that reacted in the laboratory were left out, though some are allowed here, such as Ti on MgO. The angle was not scored, and the height and the barrier are unchecked. Three pairs that were found later, on Y₂O₃ and BaTiO₃, were missed by 0.4 to 0.6 J/m², and leave those figures nearly as they are. Only 16 of the listed crystals were compared, so the rest are unchecked, as are films of Sb, Bi and compounds.", "properties": {"work of adhesion": {"bar": "missed, with an error in a change of 0.73 J/m² where at most 0.45 was allowed, and 73% of signs right where 80% were needed", "least_change_taken_as_resolved": "0.8 J/m²"}}, "failed": {"a work of adhesion's change between two substrates": "an error in a change of 0.68 J/m², against a bar of 0.45 and 0.60 for predicting no change"}}, "known_limit": "The work to part is the strained film's, while the metal's surface energy is the unstrained one. The contact angle, the cap on the work of adhesion and any interface energy therefore mix the two, and may be biased where the strain changes the film's area by over 5%, as it does in this cell. The size of that bias wasn't calculated.", "warnings": ["To fit the cell, the film is strained by over 7% in one direction, far more than a thick film would hold. The work to part is that strained film's, while the metal's surface energy, which sets the contact angle and caps the work of adhesion, is the unstrained one.", "A barrier below about 1 eV may be no barrier at all, since r²SCAN's Fermi level stops near its own conduction edge, which lies up to 0.8 eV below HSE06's.", "The film is perfectly ordered, and none of its elements is let gather at a face. Its contact angle is only formal."], "work_of_adhesion_J_per_m2": 0.86, "work_to_part_J_per_m2": 0.86, "work_to_part_before_sides_relax_J_per_m2": 1.31, "work_to_part_by_PET_MAD_J_per_m2": 0.64, "given_back_as_sides_relax_J_per_m2": {"film": 0.41, "ceramic": 0.05}, "contact_angle_degrees": 118, "metal_surface_energy_J_per_m2": 1.63, "ceramic_surface_energy_mean_of_both_faces_J_per_m2": 1.4, "first_layer_above_highest_ceramic_atom_angstrom": 2.76, "first_layer_to_nearest_ceramic_atom": {"Au–Ba": {"least_angstrom": 3.58, "mean_angstrom": 3.59, "film_atoms": 3, "film_atoms_near_the_least": 3, "near_means_within_angstrom": 0.35}, "Au–O": {"least_angstrom": 2.51, "mean_angstrom": 2.87, "film_atoms": 3, "film_atoms_near_the_least": 2, "near_means_within_angstrom": 0.35}, "Au–Sn": {"least_angstrom": 4.51, "mean_angstrom": 4.81, "film_atoms": 3, "film_atoms_near_the_least": 2, "near_means_within_angstrom": 0.35}, "Cu–Ba": {"least_angstrom": 3.18, "mean_angstrom": 3.48, "film_atoms": 9, "film_atoms_near_the_least": 6, "near_means_within_angstrom": 0.35}, "Cu–O": {"least_angstrom": 1.94, "mean_angstrom": 3.41, "film_atoms": 9, "film_atoms_near_the_least": 2, "near_means_within_angstrom": 0.35}, "Cu–Sn": {"least_angstrom": 4.04, "mean_angstrom": 5.31, "film_atoms": 9, "film_atoms_near_the_least": 2, "near_means_within_angstrom": 0.35}}, "in_the_top_angstrom_of_a_cell_of_the_bare_face": "1 O and 1 Ba", "area_angstrom2": 67.8, "film_principal_strains": [0.0449, -0.0951], "angle_as_laid_between_film_shortest_in_plane_bond_and_face_shortest_repeat_degrees": 0.0, "k_mesh": [4, 3, 1], "electron_barrier_with_HSE06_edges_eV": 0.12, "ceramic_HSE06_gap_on_its_mesh_eV": 2.64, "barrier_range_over_the_middle_atoms_eV": 0.44, "barrier_definition": "The bulk's HSE06 conduction edge, lined up on the electrostatic potential at the slab's middle atoms, less the slab's r²SCAN+rVV10 Fermi level. The range is the span of those atoms' line-ups. That span is between single sites of a thin, relaxed slab, and isn't the mean's error. In 173 test designs the innermost atoms alone moved the mean by at most about 0.25 eV.", "bulk_HSE06_and_r2SCAN_edges_seconds_on_16_CPUs": 5, "crystals": ["Cu₃Au is indexed in Pm-3m, with a = 3.716 Å, as DFT relaxed it. It started from the Crystallography Open Database's entry 9013496, which PET-MAD relaxed first."], "structure_relaxed_by_PET_MAD": {"cell_angstrom": [[-8.237, 0.0, 0.0], [-4.118, -8.237, 0.0], [0.0, 0.0, 26.768]], "elements": ["Ba", "Ba", "Ba", "Ba", "O", "O", "O", "O", "Sn", "Sn", "Sn", "Sn", "O", "O", "O", "O", "O", "O", "O", "O", "Ba", "Ba", "Ba", "Ba", "O", "O", "O", "O", "Sn", "Sn", "Sn", "Sn", "O", "O", "O", "O", "O", "O", "O", "O", "Cu", "Cu", "Cu", "Cu", "Cu", "Cu", "Cu", "Cu", "Cu", "Au", "Au", "Au", "Cu", "Cu", "Cu", "Cu", "Cu", "Cu", "Cu", "Cu", "Cu", "Au", "Au", "Au", "Cu", "Cu", "Cu", "Cu", "Cu", "Cu", "Cu", "Cu", "Cu", "Au", "Au", "Au", "Cu", "Cu", "Cu", "Cu", "Cu", "Cu", "Cu", "Cu", "Cu", "Au", "Au", "Au"], "positions_angstrom": [[-8.233, -4.102, 11.481], [-4.116, -4.132, 11.481], [-8.276, -8.235, 11.643], [-4.078, -8.237, 11.648], [-6.179, -6.116, 11.751], [-10.296, -6.207, 11.675], [-2.06, -2.123, 11.754], [-6.178, -2.026, 11.676], [-6.178, -6.186, 9.612], [-10.293, -6.187, 9.599], [-2.06, -2.05, 9.612], [-6.174, -2.048, 9.6], [-8.225, -6.186, 9.641], [-4.127, -6.192, 9.646], [-4.106, -2.05, 9.643], [-8.246, -2.045, 9.646], [-6.174, -4.12, 9.616], [-2.057, -4.116, 9.615], [-2.055, -0.0, 9.727], [-6.174, 0.001, 9.623], [-8.237, -4.118, 7.528], [-4.118, -4.118, 7.528], [-4.118, 0.0, 7.528], [0.0, 0.0, 7.528], [-6.178, -6.177, 7.528], [-10.296, -6.177, 7.528], [-2.059, -2.059, 7.528], [-6.178, -2.059, 7.528], [-6.177, -6.178, 5.517], [-10.296, -6.178, 5.517], [-2.059, -2.06, 5.517], [-6.177, -2.06, 5.517], [-8.236, -6.178, 5.5], [-4.118, -6.178, 5.5], [-4.118, -2.059, 5.5], [-8.236, -2.059, 5.5], [-6.177, -4.119, 5.5], [-10.295, -4.119, 5.5], [-2.059, -0.0, 5.5], [-6.177, -0.0, 5.5], [-12.442, -10.008, 14.938], [-16.264, -12.23, 14.672], [-8.2, -6.922, 14.927], [-14.445, -10.753, 13.655], [-14.439, -5.717, 13.653], [-10.406, -8.242, 14.76], [-12.146, -12.496, 14.675], [-12.44, -6.475, 14.938], [-16.434, -9.566, 14.922], [-14.282, -8.239, 14.604], [-10.212, -10.88, 14.002], [-10.21, -5.61, 13.994], [-14.283, -6.827, 16.865], [-10.132, -9.685, 16.709], [-14.154, -11.98, 15.861], [-16.317, -8.24, 17.037], [-12.107, -11.04, 17.079], [-12.11, -5.443, 17.082], [-14.285, -9.657, 16.859], [-18.27, -12.751, 15.861], [-10.134, -6.791, 16.706], [-8.13, -5.362, 17.006], [-12.182, -8.24, 16.906], [-16.369, -11.121, 17.004], [-15.893, -9.612, 19.123], [-11.775, -12.358, 19.123], [-11.775, -6.867, 19.123], [-13.834, -8.239, 19.123], [-17.952, -10.985, 19.123], [-9.716, -5.494, 19.123], [-15.893, -6.867, 19.123], [-11.775, -9.612, 19.123], [-15.893, -12.358, 19.123], [-13.834, -10.985, 19.123], [-13.834, -5.494, 19.123], [-9.716, -8.239, 19.123], [-13.148, -9.612, 21.268], [-17.266, -12.358, 21.268], [-9.029, -6.867, 21.268], [-15.207, -10.985, 21.268], [-15.207, -5.494, 21.268], [-11.089, -8.239, 21.268], [-13.148, -12.358, 21.268], [-13.148, -6.867, 21.268], [-17.266, -9.612, 21.268], [-15.207, -8.239, 21.268], [-11.089, -10.985, 21.268], [-11.089, -5.494, 21.268]]}, "structure_relaxed_by_DFT": {"cell_angstrom": [[-8.237, 0.0, 0.0], [-4.118, -8.237, 0.0], [0.0, 0.0, 26.768]], "elements": ["Ba", "Ba", "Ba", "Ba", "O", "O", "O", "O", "Sn", "Sn", "Sn", "Sn", "O", "O", "O", "O", "O", "O", "O", "O", "Ba", "Ba", "Ba", "Ba", "O", "O", "O", "O", "Sn", "Sn", "Sn", "Sn", "O", "O", "O", "O", "O", "O", "O", "O", "Cu", "Cu", "Cu", "Cu", "Cu", "Cu", "Cu", "Cu", "Cu", "Au", "Au", "Au", "Cu", "Cu", "Cu", "Cu", "Cu", "Cu", "Cu", "Cu", "Cu", "Au", "Au", "Au", "Cu", "Cu", "Cu", "Cu", "Cu", "Cu", "Cu", "Cu", "Cu", "Au", "Au", "Au", "Cu", "Cu", "Cu", "Cu", "Cu", "Cu", "Cu", "Cu", "Cu", "Au", "Au", "Au"], "positions_angstrom": [[-8.246, -4.108, 11.483], [-4.128, -4.129, 11.484], [-8.29, -8.237, 11.63], [-4.067, -8.237, 11.64], [-6.19, -6.099, 11.719], [-10.304, -6.21, 11.633], [-2.072, -2.137, 11.72], [-6.186, -2.026, 11.632], [-6.183, -6.184, 9.611], [-10.299, -6.186, 9.595], [-2.065, -2.052, 9.611], [-6.181, -2.051, 9.594], [-8.228, -6.187, 9.61], [-4.137, -6.19, 9.615], [-4.11, -2.05, 9.61], [-8.256, -2.046, 9.614], [-6.183, -4.121, 9.579], [-2.065, -4.116, 9.579], [-2.062, -0.0, 9.704], [-6.182, 0.0, 9.58], [-8.237, -4.118, 7.528], [-4.118, -4.118, 7.528], [-4.118, 0.0, 7.528], [0.0, 0.0, 7.528], [-6.178, -6.177, 7.528], [-10.296, -6.177, 7.528], [-2.059, -2.059, 7.528], [-6.178, -2.059, 7.528], [-6.177, -6.178, 5.517], [-10.296, -6.178, 5.517], [-2.059, -2.06, 5.517], [-6.177, -2.06, 5.517], [-8.236, -6.178, 5.5], [-4.118, -6.178, 5.5], [-4.118, -2.059, 5.5], [-8.236, -2.059, 5.5], [-6.177, -4.119, 5.5], [-10.295, -4.119, 5.5], [-2.059, -0.0, 5.5], [-6.177, -0.0, 5.5], [-12.48, -10.006, 14.94], [-16.263, -12.213, 14.65], [-8.206, -6.924, 14.895], [-14.459, -10.726, 13.628], [-14.462, -5.753, 13.628], [-10.398, -8.244, 14.773], [-12.146, -12.502, 14.647], [-12.484, -6.471, 14.94], [-16.443, -9.551, 14.898], [-14.292, -8.239, 14.613], [-10.234, -10.87, 14.069], [-10.237, -5.613, 14.067], [-14.29, -6.84, 16.887], [-10.139, -9.698, 16.724], [-14.138, -11.93, 15.842], [-16.332, -8.237, 16.994], [-12.101, -11.056, 17.049], [-12.104, -5.422, 17.05], [-14.29, -9.635, 16.893], [-18.257, -12.782, 15.843], [-10.142, -6.773, 16.709], [-8.126, -5.366, 16.972], [-12.179, -8.238, 16.874], [-16.362, -11.113, 16.973], [-15.865, -9.62, 19.083], [-11.747, -12.365, 19.083], [-11.747, -6.874, 19.083], [-13.806, -8.247, 19.083], [-17.924, -10.992, 19.083], [-9.688, -5.501, 19.083], [-15.865, -6.874, 19.083], [-11.747, -9.619, 19.083], [-15.865, -12.365, 19.083], [-13.806, -10.992, 19.083], [-13.806, -5.501, 19.083], [-9.688, -8.247, 19.083], [-13.12, -9.62, 21.228], [-17.238, -12.365, 21.228], [-9.001, -6.874, 21.228], [-15.179, -10.992, 21.228], [-15.179, -5.501, 21.228], [-11.06, -8.247, 21.228], [-13.12, -12.365, 21.228], [-13.12, -6.874, 21.228], [-17.238, -9.62, 21.228], [-15.179, -8.247, 21.228], [-11.06, -10.992, 21.228], [-11.06, -5.501, 21.228]]}, "run_times": ["search of a film's placings with PET-MAD (88 atoms): 115 s on 16 vCPUs (Intel Xeon).", "r²SCAN+rVV10 relaxation of a slab, 5 runs (40 to 88 atoms): 46 to 1,145 s each on 16 vCPUs (AMD EPYC).", "r²SCAN+rVV10 levels of a slab (88 atoms): 111 s on 16 vCPUs (AMD EPYC)."]}